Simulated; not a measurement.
{"material": "Pt₂Si on 4H-SiC(000-1)", "family": "contacts to silicon carbide", "design": {"semiconductor": "4H-SiC", "face": "(000-1)", "contact": "Pt2Si"}, "name": "Pt₂Si on 4H-SiC(000-1)", "semiconductor": "4H-SiC", "semiconductor_face": "(000-1)", "contact": "Pt2Si", "contact_structure": "ThH₂ type", "contact_space_group": "I4/mmm", "spin": "none, so any magnetic order is left out", "terminating_element": null, "segregated_element": null, "method": "Periodic cells of alternating semiconductor and contact, each with two interfaces and its own orientation of the contact, which takes the strain. The learned potential PET-MAD chose each cell's endings and arrangement. Our DFT code then relaxed all but the semiconductor's middle in r²SCAN (PAW, 480 eV). A barrier joins r²SCAN's Fermi level to the bulk's HSE06 band edges through the electrostatic potential in that middle, with spin–orbit coupling in the valence edge. It is the named face's, and the interface energy is the mean of that face's and the opposite one's. The interface energy is against the bulk semiconductor and the strained contact, whose strain energy is the learned potential's, at the chemical potentials given, which are in the middle of any range that is left free, and against the pure element for any added atoms. That with no reservoir has each cell at the potentials that favour it least, of those that the two crystals allow. A relaxation has settled once its forces are under 0.12 eV/Å and the next step promises under 0.03 eV, or once they are under 0.35 eV/Å and two steps have gained under 0.03 eV.", "check_against_measurements": {"summary": "This method failed its comparison with measurements on such contacts. Against 8 published barriers of cleanly laid or reacted contacts on bare 6H-SiC, it was 0.39 eV off (root mean square), and 0.18 eV too high on average. Seven more, on oxygen-covered 3C-SiC, were 0.71 eV too low. Over all 15, the difference between two contacts was 0.51 eV off, which is worse than the 0.41 eV of predicting none, and had the right sign in only 12 of 23 pairs that differ by 0.2 eV or more. Most compounds, and interface energies, are unchecked. The calculated gaps are 0.11 to 0.14 eV under the measured ones in Hara's thesis (Kyoto University). So these values are this method's, and aren't known to be a real contact's.", "properties": {}}, "notes": ["on this polar face the barrier is rough, as the potential's slope in the semiconductor's middle is followed in a straight line to the face", "every interface is clean and at 0 K; the search lets the outer 3 to 4 Å of each crystal mix, which for a reactive metal can take up most or all of the contact, as that may be only 11 Å thick", "the search is short and can miss the lowest arrangement, and the barriers have no image lowering or band bending", "the k-mesh is shifted to leave out the zone's centre, so states at a band's very edge aren't sampled; a negative barrier means that the Fermi level lies in the band, and its size is rough", "VASP supplied the band edges' small steps from the k-mesh to the true extrema, and the spin–orbit shift", "the search could add or remove outer atoms, so the element that meets the contact needn't be the one that usually ends this face"], "caution": "Some of these results are doubtful; see the notes after them.", "electron_barrier_eV": 1.26, "hole_barrier_eV": 1.88, "hse06_band_gap_eV": 3.14, "interface_energy_J_per_m2": 1.45, "interface_energy_with_no_reservoir_J_per_m2": 1.68, "values_are": "means over the cells", "cells_without_a_result": 0, "barrier_standard_error_eV": 0.21, "barrier_standard_error_is": "from these cells' scatter", "chemical_potentials_against_the_elements_eV": {"Si": -0.36, "C": -0.36, "Pt": -0.98}, "cells": [{"contact_face": "(101)", "contact_strains_percent": [3.2, -1.4], "area_angstrom2": 57.4, "formula": "C56Pt36Si79", "electron_barrier_eV": 1.47, "hole_barrier_eV": 1.67, "interface_energy_J_per_m2": 1.39, "rough_electron_barrier_at_the_opposite_face_eV": 1.46, "k_mesh": [4, 4, 1], "largest_force_eV_per_angstrom": 0.05, "relaxation_settled": true, "thickest_mixed_layer_angstrom": 0.0, "contact_atoms": 52, "contact_atoms_over_3.6_angstrom_from_the_semiconductors": 36, "structure_from_the_learned_potential": {"lattice_angstrom": [[6.152, 5.327, 0.0], [-7.689, 2.664, 0.0], [-3.857, -1.343, 36.655]], "species": ["Pt", "Pt", "Pt", "Pt", "Pt", "Pt", "Pt", "Pt", "Si", "Si", "Si", "Si", "Pt", "Pt", "Pt", "Pt", "Si", "Si", "Si", "Si", "Si", "Si", "Si", "C", "C", "C", "C", "C", "C", "C", "Si", "Si", "Si", "Si", "Si", "Si", "Si", "C", "C", "C", "C", "C", "C", "C", "Si", "Si", "Si", "Si", "Si", "Si", "Si", "C", "C", "C", "C", "C", "C", "C", "Si", "Si", "Si", "Si", "Si", "Si", "Si", "C", "C", "C", "C", "C", "C", "C", "Si", "Si", "Si", "Si", "Si", "Si", "Si", "C", "C", "C", "C", "C", "C", "C", "Si", "Si", "Si", "Si", "Si", "Si", "Si", "C", "C", "C", "C", "C", "C", "C", "Si", "Si", "Si", "Si", "Si", "Si", "Si", "C", "C", "C", "C", "C", "C", "C", "Si", "Si", "Si", "Si", "Si", "Si", "Si", "C", "C", "C", "C", "C", "C", "C", "Si", "Si", "Si", "Si", "Si", "Si", "Si", "Pt", "Pt", "Pt", "Pt", "Pt", "Pt", "Pt", "Pt", "Si", "Si", "Si", "Si", "Pt", "Pt", "Pt", "Pt", "Pt", "Pt", "Pt", "Pt", "Si", "Si", "Si", "Si", "Pt", "Pt", "Pt", "Pt", "Pt", "Pt", "Pt", "Pt", "Si", "Si", "Si", "Si"], "cartesian_positions_angstrom": [[0.006, 3.556, -15.765], [3.072, 6.202, -15.696], [-0.771, 7.569, -15.697], [-3.82, 4.885, -15.696], [0.738, 5.733, -14.142], [-2.248, 3.1, -14.141], [1.527, 1.831, -14.142], [4.619, 4.441, -14.072], [0.005, 3.554, -13.246], [3.062, 6.188, -13.178], [-0.78, 7.582, -13.178], [-3.804, 4.884, -13.174], [-4.608, 2.664, -12.804], [2.292, 3.939, -12.489], [-1.474, 5.344, -12.488], [-0.808, 1.376, -12.488], [-4.612, 2.667, -10.487], [1.6, 2.767, -10.421], [-0.115, 5.334, -10.42], [-1.481, 2.564, -10.42], [3.01, 5.234, -10.405], [-0.05, 0.112, -10.404], [-2.955, 5.32, -10.405], [-3.03, 3.522, -9.839], [1.489, 6.195, -9.84], [-6.145, 3.61, -9.84], [0.001, 3.555, -9.779], [3.161, 3.507, -9.702], [-1.537, 6.314, -9.7], [-1.619, 0.843, -9.699], [-3.066, 3.544, -7.91], [-6.147, 3.568, -7.91], [1.524, 6.215, -7.91], [0.0, 3.554, -7.883], [3.104, 3.54, -7.833], [-1.54, 6.248, -7.832], [-1.563, 0.874, -7.832], [1.544, 4.44, -7.267], [-1.539, 4.448, -7.266], [-0.005, 1.774, -7.266], [-4.604, 4.426, -7.26], [0.009, 7.122, -7.261], [-3.095, 1.778, -7.26], [4.614, 4.442, -7.2], [0.002, 1.778, -5.36], [1.537, 4.443, -5.36], [-4.612, 4.434, -5.357], [4.614, 4.442, -5.326], [-3.083, 1.781, -5.357], [-1.538, 4.44, -5.359], [0.006, 7.111, -5.357], [-6.152, 3.554, -4.723], [3.071, 3.548, -4.721], [-3.075, 3.554, -4.723], [-1.531, 6.216, -4.721], [-1.54, 0.896, -4.721], [0.0, 3.553, -4.728], [1.538, 6.216, -4.723], [-6.152, 3.552, -2.832], [3.076, 3.552, -2.832], [-3.076, 3.552, -2.832], [-1.538, 6.215, -2.832], [-1.538, 0.888, -2.832], [0.0, 3.552, -2.832], [1.538, 6.215, -2.832], [-4.614, 2.664, -2.209], [-3.076, 5.327, -2.209], [-1.538, 2.664, -2.209], [0.0, 5.327, -2.209], [0.0, 0.0, -2.209], [1.538, 2.664, -2.209], [3.076, 5.327, -2.209], [-4.614, 2.664, -0.315], [-3.076, 5.327, -0.315], [-1.538, 2.664, -0.315], [0.0, 5.327, -0.315], [0.0, 0.0, -0.315], [1.538, 2.664, -0.315], [3.076, 5.327, -0.315], [-6.152, 3.552, 0.315], [3.076, 3.552, 0.315], [-3.076, 3.552, 0.315], [-1.538, 6.215, 0.315], [-1.538, 0.888, 0.315], [0.0, 3.552, 0.315], [1.538, 6.215, 0.315], [-6.152, 3.552, 2.203], [3.076, 3.552, 2.203], [-3.076, 3.552, 2.203], [-1.538, 6.215, 2.203], [-1.538, 0.888, 2.203], [0.0, 3.552, 2.203], [1.538, 6.215, 2.203], [0.0, 1.776, 2.826], [1.538, 4.44, 2.826], [-4.614, 4.44, 2.826], [4.614, 4.44, 2.826], [-3.076, 1.776, 2.826], [-1.538, 4.44, 2.826], [0.0, 7.103, 2.826], [-0.01, 1.774, 4.72], [1.54, 4.427, 4.728], [-4.605, 4.447, 4.728], [4.603, 4.442, 4.728], [-3.072, 1.785, 4.72], [-1.531, 4.431, 4.72], [0.0, 7.102, 4.702], [-6.153, 3.558, 5.313], [3.076, 3.551, 5.406], [-3.066, 3.561, 5.38], [-1.543, 6.21, 5.314], [-1.552, 0.891, 5.381], [0.004, 3.537, 5.381], [1.545, 6.212, 5.314], [-6.158, 3.556, 7.178], [1.545, 6.214, 7.178], [-1.541, 6.205, 7.179], [-3.073, 3.567, 7.29], [-1.556, 0.878, 7.29], [0.014, 3.537, 7.291], [3.075, 3.548, 7.334], [-1.526, 7.98, 7.776], [-4.627, 2.656, 7.775], [0.001, 5.338, 7.778], [-1.538, 2.661, 7.933], [1.535, 2.626, 7.947], [3.047, 5.344, 7.948], [-3.045, 5.339, 7.949], [-4.982, 2.69, 9.615], [0.212, 5.627, 9.618], [-1.382, 7.658, 9.618], [-1.537, 2.665, 9.81], [1.722, 2.186, 9.832], [-2.761, 5.724, 9.833], [2.574, 5.407, 9.833], [-0.098, 1.372, 11.112], [-3.376, 2.062, 11.112], [-1.143, 4.559, 11.113], [3.071, 3.552, 11.154], [-0.006, 7.106, 12.786], [3.914, 5.725, 12.921], [0.768, 3.192, 12.923], [-3.153, 4.398, 12.925], [-0.779, 4.912, 13.574], [-3.868, 2.2, 13.574], [0.024, 0.884, 13.575], [3.073, 3.552, 13.614], [-1.541, 2.661, 14.45], [1.54, 5.358, 14.453], [-5.415, 3.985, 14.455], [-2.287, 6.638, 14.456], [-3.849, 2.22, 16.06], [-0.007, 0.883, 16.061], [-0.77, 4.878, 16.06], [3.072, 3.549, 16.069], [1.534, 5.33, 16.871], [-2.307, 6.653, 16.873], [-1.541, 2.661, 16.862], [-5.393, 3.995, 16.871], [3.843, 5.765, 17.682], [-0.006, 7.101, 17.684], [0.762, 3.108, 17.686], [-3.08, 4.432, 17.682], [1.522, 5.316, 19.318], [-2.312, 6.651, 19.328], [-1.531, 2.651, 19.316], [-5.392, 4.005, 19.318], [0.763, 3.103, 20.151], [-3.082, 4.436, 20.126], [3.842, 5.766, 20.126], [-0.008, 7.096, 20.127]]}, "structure_relaxed_in_r2scan": {"lattice_angstrom": [[6.152, 5.327, 0.0], [-7.689, 2.664, 0.0], [-3.859, -1.342, 36.617]], "species": ["Pt", "Pt", "Pt", "Pt", "Pt", "Pt", "Pt", "Pt", "Si", "Si", "Si", "Si", "Pt", "Pt", "Pt", "Pt", "Si", "Si", "Si", "Si", "Si", "Si", "Si", "C", "C", "C", "C", "C", "C", "C", "Si", "Si", "Si", "Si", "Si", "Si", "Si", "C", "C", "C", "C", "C", "C", "C", "Si", "Si", "Si", "Si", "Si", "Si", "Si", "C", "C", "C", "C", "C", "C", "C", "Si", "Si", "Si", "Si", "Si", "Si", "Si", "C", "C", "C", "C", "C", "C", "C", "Si", "Si", "Si", "Si", "Si", "Si", "Si", "C", "C", "C", "C", "C", "C", "C", "Si", "Si", "Si", "Si", "Si", "Si", "Si", "C", "C", "C", "C", "C", "C", "C", "Si", "Si", "Si", "Si", "Si", "Si", "Si", "C", "C", "C", "C", "C", "C", "C", "Si", "Si", "Si", "Si", "Si", "Si", "Si", "C", "C", "C", "C", "C", "C", "C", "Si", "Si", "Si", "Si", "Si", "Si", "Si", "Pt", "Pt", "Pt", "Pt", "Pt", "Pt", "Pt", "Pt", "Si", "Si", "Si", "Si", "Pt", "Pt", "Pt", "Pt", "Pt", "Pt", "Pt", "Pt", "Si", "Si", "Si", "Si", "Pt", "Pt", "Pt", "Pt", "Pt", "Pt", "Pt", "Pt", "Si", "Si", "Si", "Si"], "cartesian_positions_angstrom": [[0.008, 3.557, -15.776], [3.086, 6.21, -15.689], [-0.771, 7.561, -15.702], [-3.827, 4.893, -15.703], [0.752, 5.736, -14.145], [-2.249, 3.118, -14.147], [1.529, 1.815, -14.152], [4.624, 4.44, -14.086], [0.008, 3.556, -13.25], [3.063, 6.18, -13.147], [-0.774, 7.587, -13.172], [-3.809, 4.881, -13.179], [-4.602, 2.661, -12.792], [2.283, 3.922, -12.515], [-1.465, 5.345, -12.515], [-0.806, 1.394, -12.527], [-4.614, 2.665, -10.471], [1.602, 2.774, -10.415], [-0.124, 5.329, -10.413], [-1.476, 2.555, -10.418], [3.008, 5.242, -10.396], [-0.045, 0.104, -10.398], [-2.962, 5.316, -10.392], [-3.028, 3.515, -9.838], [1.48, 6.194, -9.836], [-6.144, 3.613, -9.839], [0.0, 3.552, -9.775], [3.164, 3.51, -9.696], [-1.542, 6.313, -9.693], [-1.619, 0.836, -9.696], [-3.062, 3.539, -7.909], [-6.149, 3.572, -7.91], [1.519, 6.21, -7.909], [-0.0, 3.552, -7.885], [3.11, 3.538, -7.832], [-1.542, 6.252, -7.83], [-1.567, 0.867, -7.833], [1.544, 4.435, -7.262], [-1.537, 4.448, -7.262], [-0.008, 1.773, -7.262], [-4.602, 4.423, -7.256], [0.009, 7.123, -7.255], [-3.096, 1.775, -7.255], [4.614, 4.441, -7.187], [0.0, 1.776, -5.36], [1.538, 4.441, -5.36], [-4.611, 4.432, -5.357], [4.613, 4.44, -5.322], [-3.085, 1.778, -5.357], [-1.539, 4.44, -5.359], [0.006, 7.111, -5.357], [-6.152, 3.554, -4.722], [3.072, 3.547, -4.718], [-3.074, 3.552, -4.722], [-1.532, 6.215, -4.718], [-1.541, 0.895, -4.718], [-0.0, 3.552, -4.728], [1.536, 6.214, -4.722], [-6.152, 3.552, -2.832], [3.076, 3.552, -2.832], [-3.076, 3.552, -2.832], [-1.538, 6.215, -2.832], [-1.538, 0.888, -2.832], [0.0, 3.552, -2.832], [1.538, 6.215, -2.832], [-4.614, 2.664, -2.209], [-3.076, 5.327, -2.209], [-1.538, 2.664, -2.209], [0.0, 5.327, -2.209], [0.0, 0.0, -2.209], [1.538, 2.664, -2.209], [3.076, 5.327, -2.209], [-4.614, 2.664, -0.315], [-3.076, 5.327, -0.315], [-1.538, 2.664, -0.315], [0.0, 5.327, -0.315], [0.0, 0.0, -0.315], [1.538, 2.664, -0.315], [3.076, 5.327, -0.315], [-6.152, 3.552, 0.315], [3.076, 3.552, 0.315], [-3.076, 3.552, 0.315], [-1.538, 6.215, 0.315], [-1.538, 0.888, 0.315], [0.0, 3.552, 0.315], [1.538, 6.215, 0.315], [-6.152, 3.552, 2.203], [3.076, 3.552, 2.203], [-3.076, 3.552, 2.203], [-1.538, 6.215, 2.203], [-1.538, 0.888, 2.203], [0.0, 3.552, 2.203], [1.538, 6.215, 2.203], [0.0, 1.776, 2.826], [1.538, 4.44, 2.826], [-4.614, 4.44, 2.826], [4.614, 4.44, 2.826], [-3.076, 1.776, 2.826], [-1.538, 4.44, 2.826], [0.0, 7.103, 2.826], [-0.007, 1.776, 4.723], [1.541, 4.427, 4.729], [-4.603, 4.448, 4.73], [4.603, 4.444, 4.73], [-3.07, 1.783, 4.723], [-1.532, 4.431, 4.723], [0.001, 7.103, 4.705], [-6.15, 3.559, 5.313], [3.076, 3.552, 5.405], [-3.065, 3.558, 5.38], [-1.543, 6.21, 5.312], [-1.548, 0.892, 5.378], [0.004, 3.54, 5.379], [1.546, 6.211, 5.312], [-6.155, 3.556, 7.177], [1.548, 6.215, 7.176], [-1.538, 6.204, 7.175], [-3.073, 3.564, 7.294], [-1.548, 0.88, 7.291], [0.015, 3.542, 7.292], [3.077, 3.551, 7.334], [-1.52, 7.976, 7.772], [-4.63, 2.652, 7.778], [0.005, 5.344, 7.776], [-1.534, 2.661, 7.935], [1.537, 2.625, 7.946], [3.05, 5.347, 7.944], [-3.044, 5.342, 7.942], [-4.969, 2.694, 9.622], [0.213, 5.62, 9.619], [-1.391, 7.65, 9.613], [-1.519, 2.663, 9.812], [1.715, 2.178, 9.831], [-2.767, 5.72, 9.828], [2.583, 5.419, 9.833], [-0.09, 1.363, 11.11], [-3.355, 2.074, 11.114], [-1.16, 4.558, 11.107], [3.061, 3.55, 11.158], [-0.007, 7.109, 12.788], [3.892, 5.718, 12.933], [0.778, 3.186, 12.92], [-3.156, 4.411, 12.933], [-0.778, 4.914, 13.547], [-3.888, 2.207, 13.561], [0.011, 0.871, 13.552], [3.064, 3.548, 13.635], [-1.549, 2.665, 14.429], [1.524, 5.359, 14.449], [-5.431, 3.986, 14.454], [-2.294, 6.636, 14.455], [-3.852, 2.224, 16.058], [-0.021, 0.889, 16.053], [-0.779, 4.874, 16.055], [3.068, 3.553, 16.072], [1.523, 5.332, 16.85], [-2.316, 6.657, 16.858], [-1.552, 2.66, 16.834], [-5.397, 3.991, 16.852], [3.838, 5.766, 17.669], [-0.013, 7.105, 17.66], [0.763, 3.108, 17.656], [-3.08, 4.44, 17.67], [1.52, 5.315, 19.286], [-2.31, 6.65, 19.306], [-1.529, 2.657, 19.284], [-5.396, 4.008, 19.287], [0.763, 3.108, 20.115], [-3.075, 4.433, 20.1], [3.846, 5.771, 20.094], [-0.004, 7.097, 20.096]]}}, {"contact_face": "(110)", "contact_strains_percent": [3.2, -4.5], "area_angstrom2": 32.8, "formula": "C36Pt19Si48", "electron_barrier_eV": 1.05, "hole_barrier_eV": 2.09, "interface_energy_J_per_m2": 1.51, "rough_electron_barrier_at_the_opposite_face_eV": 2.08, "k_mesh": [6, 4, 1], "largest_force_eV_per_angstrom": 0.067, "relaxation_settled": true, "thickest_mixed_layer_angstrom": 0.0, "contact_atoms": 27, "contact_atoms_over_3.6_angstrom_from_the_semiconductors": 18, "structure_from_the_learned_potential": {"lattice_angstrom": [[4.614, 2.664, 0.0], [-3.076, 5.327, 0.0], [-1.71, 2.558, 37.607]], "species": ["Pt", "Pt", "Pt", "Pt", "Si", "Si", "Pt", "Pt", "Pt", "Pt", "Si", "Si", "Si", "Si", "C", "C", "C", "C", "Si", "Si", "Si", "Si", "C", "C", "C", "C", "Si", "Si", "Si", "Si", "C", "C", "C", "C", "Si", "Si", "Si", "Si", "C", "C", "C", "C", "Si", "Si", "Si", "Si", "C", "C", "C", "C", "Si", "Si", "Si", "Si", "C", "C", "C", "C", "Si", "Si", "Si", "Si", "C", "C", "C", "C", "Si", "Si", "Si", "Si", "C", "C", "C", "C", "Si", "Si", "Si", "Si", "C", "C", "C", "C", "Si", "Si", "Si", "Si", "Pt", "Pt", "Pt", "Si", "Si", "Pt", "Pt", "Pt", "Pt", "Si", "Si", "Pt", "Pt", "Pt", "Pt", "Si", "Si"], "cartesian_positions_angstrom": [[-0.206, 6.131, -15.455], [-2.492, 4.764, -15.474], [1.366, 3.469, -15.457], [-0.936, 2.127, -15.452], [0.97, 1.399, -13.958], [1.694, 5.48, -13.961], [-0.395, 5.272, -12.769], [1.286, 7.679, -12.774], [1.728, 3.235, -12.686], [-0.952, 2.55, -12.684], [1.511, 7.981, -10.445], [-0.025, 5.312, -10.444], [-1.492, 2.651, -10.393], [1.547, 2.714, -10.395], [1.541, 6.194, -9.81], [1.518, 0.906, -9.81], [3.091, 3.552, -9.719], [0.005, 3.568, -9.718], [1.538, 6.211, -7.901], [1.531, 0.894, -7.901], [0.002, 3.56, -7.855], [3.082, 3.553, -7.856], [-0.001, 7.095, -7.259], [-1.547, 4.447, -7.258], [1.542, 4.446, -7.239], [0.006, 1.78, -7.239], [0.0, 7.1, -5.362], [0.004, 1.777, -5.352], [1.54, 4.445, -5.352], [-1.542, 4.444, -5.362], [1.538, 6.219, -4.718], [1.539, 0.889, -4.718], [3.076, 3.55, -4.721], [-0.002, 3.556, -4.721], [1.538, 6.215, -2.832], [1.538, 0.888, -2.832], [3.076, 3.552, -2.832], [0.0, 3.552, -2.832], [3.076, 5.327, -2.209], [0.0, 5.327, -2.209], [0.0, 0.0, -2.209], [1.538, 2.664, -2.209], [3.076, 5.327, -0.315], [0.0, 5.327, -0.315], [0.0, 0.0, -0.315], [1.538, 2.664, -0.315], [1.538, 6.215, 0.315], [1.538, 0.888, 0.315], [3.076, 3.552, 0.315], [0.0, 3.552, 0.315], [1.538, 6.215, 2.203], [1.538, 0.888, 2.203], [3.076, 3.552, 2.203], [0.0, 3.552, 2.203], [0.0, 7.103, 2.826], [0.0, 1.776, 2.826], [1.538, 4.44, 2.826], [-1.538, 4.44, 2.826], [-0.0, 7.101, 4.721], [0.001, 1.776, 4.718], [1.539, 4.439, 4.72], [-1.54, 4.439, 4.718], [1.538, 6.213, 5.358], [1.536, 0.884, 5.355], [3.08, 3.55, 5.354], [-0.003, 3.554, 5.352], [-0.005, 3.557, 7.232], [3.084, 3.546, 7.236], [1.533, 0.882, 7.237], [1.539, 6.21, 7.244], [1.535, 2.665, 7.837], [-1.533, 2.658, 7.875], [-0.004, 5.335, 7.881], [1.541, 7.977, 7.894], [1.529, 2.679, 9.699], [-1.523, 2.646, 9.765], [-0.008, 5.344, 9.774], [1.54, 7.961, 9.8], [0.006, 3.57, 10.372], [3.071, 3.525, 10.378], [1.51, 0.925, 10.393], [1.558, 6.168, 10.442], [0.345, 3.64, 12.224], [2.804, 3.422, 12.243], [1.381, 1.259, 12.249], [1.654, 5.85, 12.339], [1.468, 7.855, 13.558], [-1.066, 2.514, 13.727], [-0.29, 5.48, 13.76], [1.635, 5.347, 15.251], [0.884, 1.394, 15.253], [-2.66, 4.714, 16.526], [-1.086, 2.018, 16.55], [1.21, 3.357, 16.542], [-0.316, 5.993, 16.56], [-0.734, 4.013, 17.958], [3.105, 2.687, 17.95], [-1.106, 2.012, 19.336], [-0.351, 6.021, 19.339], [1.187, 3.369, 19.364], [-2.654, 4.682, 19.341], [1.577, 5.364, 20.764], [0.817, 1.353, 20.764]]}, "structure_relaxed_in_r2scan": {"lattice_angstrom": [[4.614, 2.664, 0.0], [-3.076, 5.327, 0.0], [-1.699, 2.58, 37.68]], "species": ["Pt", "Pt", "Pt", "Pt", "Si", "Si", "Pt", "Pt", "Pt", "Pt", "Si", "Si", "Si", "Si", "C", "C", "C", "C", "Si", "Si", "Si", "Si", "C", "C", "C", "C", "Si", "Si", "Si", "Si", "C", "C", "C", "C", "Si", "Si", "Si", "Si", "C", "C", "C", "C", "Si", "Si", "Si", "Si", "C", "C", "C", "C", "Si", "Si", "Si", "Si", "C", "C", "C", "C", "Si", "Si", "Si", "Si", "C", "C", "C", "C", "Si", "Si", "Si", "Si", "C", "C", "C", "C", "Si", "Si", "Si", "Si", "C", "C", "C", "C", "Si", "Si", "Si", "Si", "Pt", "Pt", "Pt", "Si", "Si", "Pt", "Pt", "Pt", "Pt", "Si", "Si", "Pt", "Pt", "Pt", "Pt", "Si", "Si"], "cartesian_positions_angstrom": [[-0.225, 6.087, -15.474], [-2.524, 4.741, -15.505], [1.386, 3.472, -15.501], [-0.912, 2.121, -15.489], [0.963, 1.382, -13.942], [1.674, 5.46, -13.936], [-0.389, 5.26, -12.751], [1.292, 7.691, -12.761], [1.744, 3.212, -12.703], [-0.958, 2.574, -12.7], [1.515, 7.984, -10.429], [-0.023, 5.315, -10.424], [-1.492, 2.653, -10.396], [1.548, 2.714, -10.397], [1.542, 6.194, -9.809], [1.518, 0.908, -9.806], [3.09, 3.554, -9.72], [0.005, 3.567, -9.718], [1.538, 6.206, -7.895], [1.528, 0.896, -7.894], [0.0, 3.558, -7.853], [3.08, 3.553, -7.855], [-0.001, 7.095, -7.255], [-1.549, 4.446, -7.255], [1.539, 4.442, -7.234], [0.002, 1.779, -7.233], [-0.001, 7.099, -5.358], [0.002, 1.777, -5.349], [1.539, 4.443, -5.349], [-1.544, 4.443, -5.358], [1.538, 6.217, -4.716], [1.538, 0.888, -4.716], [3.077, 3.55, -4.717], [-0.002, 3.555, -4.718], [1.538, 6.215, -2.832], [1.538, 0.888, -2.832], [3.076, 3.552, -2.832], [0.0, 3.552, -2.832], [3.076, 5.327, -2.209], [0.0, 5.327, -2.209], [0.0, 0.0, -2.209], [1.538, 2.664, -2.209], [3.076, 5.327, -0.315], [0.0, 5.327, -0.315], [0.0, 0.0, -0.315], [1.538, 2.664, -0.315], [1.538, 6.215, 0.315], [1.538, 0.888, 0.315], [3.076, 3.552, 0.315], [0.0, 3.552, 0.315], [1.538, 6.215, 2.203], [1.538, 0.888, 2.203], [3.076, 3.552, 2.203], [0.0, 3.552, 2.203], [0.0, 7.103, 2.826], [0.0, 1.776, 2.826], [1.538, 4.44, 2.826], [-1.538, 4.44, 2.826], [0.002, 7.102, 4.719], [0.001, 1.776, 4.717], [1.54, 4.439, 4.719], [-1.538, 4.44, 4.716], [1.541, 6.214, 5.358], [1.538, 0.886, 5.355], [3.082, 3.551, 5.356], [-0.001, 3.555, 5.352], [-0.004, 3.561, 7.234], [3.087, 3.55, 7.24], [1.535, 0.884, 7.238], [1.541, 6.214, 7.245], [1.538, 2.669, 7.836], [-1.53, 2.663, 7.873], [-0.003, 5.339, 7.881], [1.544, 7.98, 7.89], [1.529, 2.676, 9.698], [-1.524, 2.646, 9.767], [-0.008, 5.339, 9.781], [1.536, 7.96, 9.8], [0.007, 3.565, 10.374], [3.072, 3.524, 10.368], [1.503, 0.921, 10.394], [1.554, 6.166, 10.443], [0.369, 3.64, 12.228], [2.81, 3.463, 12.232], [1.34, 1.22, 12.254], [1.652, 5.814, 12.33], [1.438, 7.812, 13.566], [-1.031, 2.505, 13.71], [-0.3, 5.48, 13.755], [1.634, 5.348, 15.189], [0.864, 1.404, 15.215], [-2.657, 4.714, 16.494], [-1.106, 2.045, 16.551], [1.203, 3.361, 16.533], [-0.317, 5.996, 16.536], [-0.731, 4.033, 17.966], [3.094, 2.687, 17.939], [-1.091, 2.01, 19.343], [-0.347, 6.034, 19.342], [1.189, 3.386, 19.38], [-2.653, 4.69, 19.341], [1.582, 5.368, 20.798], [0.821, 1.354, 20.798]]}}], "notes_on_the_results": {"notes": ["the search could add or remove atoms at the chemical potentials given, as if from a reservoir, and the interface energy includes what that gained; had the two crystals been their only source, with pure elements left over, the same cells would give 1.68 J/m², or less if those elements reacted in turn", "the learned potential has this contact's own cell up to 4% from r²SCAN's, so its choice of cells, and the strain energy that the interface energy rests on, are less sure"]}, "run_times": ["structure search with the learned potential PET-MAD, 3 runs (103 to 198 atoms): 579 to 1,029 s each on 16 vCPUs (AMD EPYC).", "r²SCAN relaxation in our DFT code, 2 runs (103 to 171 atoms): 113 to 186 s each on 16 vCPUs (AMD EPYC, Intel Xeon).", "r²SCAN single point in our DFT code (171 atoms): 769 s on 16 vCPUs (Intel Xeon).", "r²SCAN single point in our DFT code (103 atoms): 65 s on 16 vCPUs (AMD EPYC)."]}